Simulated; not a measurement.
{"formula": "Te2Se", "space_group": "R3m", "property": "spin–orbit splittings at the band edges", "method": {"name": "r²SCAN with spin–orbit coupling", "program": "dft", "known_error": "In our tests on 11 semiconductors with no atom heavier than tellurium, r²SCAN's split-off energies were typically 5% under the measured ones (in Carrier and Wei, arXiv:cond-mat/0403409), while its gaps are usually too narrow, and its spin splittings have had only one test against measurement (Sakano et al., arXiv:1205.3005)."}, "notes": ["The bands, and so the gap, were made self-consistent with spin–orbit coupling, with no atom moved.", "Coordinates of k are in the reciprocal axes of the conventional cell.", "The remaining notes are on the crystal's structure and ground state.", "Without spin–orbit coupling, a narrow gap in r²SCAN+rVV10 of a compound of Sb, Te, Hg or Tl can be too wide as well as too narrow.", "With spin–orbit coupling a gap in r²SCAN+rVV10 is usually too narrow, so it needn't be nearer the real one than the gap without."], "values": {"r²SCAN_gap_without_the_coupling_eV": 0.62, "r²SCAN_gap_with_the_coupling_eV": 0.32, "valence_top_at": "near k = (0.19, 0.19, 0)", "conduction_bottom_at": "near k = (0, 0.02, 1.48)", "valence_spin_splitting_meV": 69, "conduction_spin_splitting_meV": 100, "conduction_spin_splitting_coefficient_α_eV_Å": 1.9}, "structure": {"cell": {"a": 4.064, "c": 19.471}, "sites": [["Te", "3a", 0, 0, 0], ["Te", "3a", 0, 0, 0.237], ["Se", "3a", 0, 0, 0.4878]], "relaxed_in": "r²SCAN+rVV10", "starting_structure": "a calculated one from the Open Quantum Materials Database"}, "ground_state": {"method": "r²SCAN+rVV10", "program": "dft", "energy_above_hull_meV_per_atom": 61, "magnetic_order": "none"}, "notes_on_the_results": {"notes": ["Without the coupling, neither edge is a threefold level that lies clear of the other bands, so no split-off energy is given.", "Spins at the valence edge: the band's two branches lie 69 meV apart. The edge is a valley away from the k-points at which time reversal makes them meet, so it has no linear coefficient. Of such points the band comes nearest to the edge at the zone-boundary point k = (0, 0, 1.5), 200 meV lower, near which its branches part by 2αk, with α of 1.30 eV Å across [0 0 1] and next to nothing along it.", "Spins at the conduction edge: the band's two branches lie 102 meV apart. The edge lies 0.028 Å⁻¹ from the zone-boundary point k = (0, 0, 1.5), where time reversal makes them meet, and 27 meV lower than the band there. Near that point they part by 2αk, with a linear coefficient α of 1.91 eV Å across [0 0 1] and next to nothing along it. The spins circle round the point at right angles to k, in Rashba's pattern. Their component along any one axis makes up at most 50% of their squared length, with each direction of k weighted by its splitting squared. By the same measure, Rashba's pattern makes up 100%.", "The remaining notes are on the crystal's structure and ground state.", "The crystal lies 61 meV per atom above another structure of this formula, one from our own calculations in space group C2, whose strongest bonds, judged by their lengths, form chains."]}, "run_times": {"this_property": ["r²SCAN single point, 2 runs (3 atoms): 3 s (108 k-points) and 8 s (500 k-points) on 4 vCPUs (AMD EPYC).", "r²SCAN single point with band energies, 3 runs (3 atoms, 256 k-points): from 7 s (bands at 152 k-points) to 9 s (bands at 69 k-points) on 4 vCPUs (AMD EPYC), summing to 23 s.", "r²SCAN+SOC single point with band energies (3 atoms, 196 k-points, with a search for the band edges over many further k-points): 25 s on 4 vCPUs (AMD EPYC).", "Together these used 3.9 vCPU-minutes."]}}